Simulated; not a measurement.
{"formula": "Sc6IrTe2", "space_group": "P-62m", "property": "surface energy and work function", "of": {"face": "(0 0 0 1)", "terminations": ["Sc3Te2, with Sc3Ir at 1.92 Å beneath it as cut", "Sc3Ir, with Sc3Te2 at 1.92 Å beneath it as cut"]}, "method": {"name": "r²SCAN on a slab", "program": "dft", "known_error": "In our r²SCAN tests on four faces of Fe and Ni, work functions were 0.25 to 1.0 eV too low, and Fe's mean surface energy matched measurement; other magnets' are untested."}, "notes": ["The slab was started in the crystal's magnetic order, and no other was tried at the face.", "The surface stress is rough: in our test on one face of a metal, it went from 0.8 to 1.9 N/m with the mesh and the thickness.", "The cut breaks 17.3 Sc–Sc (3.25 to 3.46 Å), 11.5 Sc–Te (3.07 Å) and 5.8 Sc–Ir (2.67 Å) bonds per nm², for the two new faces together.", "The slab's two sides differ, so its energy and stress are their means, and any pair of numbers is in the order of the terminations.", "The slab is bare and stoichiometric. A learned potential (PET-OMat) chose its cut and starting positions, from which r²SCAN relaxed it, with its middle held. A reconstruction may have been missed, and no other thickness was tried.", "The values leave out spin–orbit coupling."], "caution": "The crystal's structure or ground state is in some doubt; see the notes after the results.", "structure": {"cell": {"a": 7.748, "c": 3.832}, "sites": [["Sc", "3f", 0.3873, 0, 0], ["Sc", "3g", 0.7597, 0, 0.5], ["Ir", "1a", 0, 0, 0], ["Te", "2d", "1/3", "2/3", 0.5]], "relaxed_in": "r²SCAN", "starting_structure": "a calculated one from the Materials Cloud three-dimensional crystals database, as copied in the data set Massive Atomic Diversity", "slab": {"atoms": 27, "thickness_A": 11.5, "surface_cell": {"a": 7.75, "b": 7.75, "gamma": 120.0}}}, "values": {"mean_surface_energy_J_per_m2": 1.21, "work_function_eV": [3.29, 3.41], "mean_tensile_surface_stress_averaged_over_directions_N_per_m": 0.8, "outer_atoms_move_out_from_slab_middle_A": [{"Sc": -0.19, "Te": 0.08}, {"Sc": -0.04, "Ir": -0.13}]}, "ground_state": {"method": "r²SCAN", "program": "dft", "energy_above_hull_meV_per_atom": 8, "magnetic_order": "ferromagnetic", "kind_of_order_is_decided_in_this_method": false}, "notes_on_the_results": {"notes": ["The remaining notes are on the crystal's structure and ground state.", "The magnetic order is undecided, since the lowest states are too close to rank with confidence. DFT often gives a metal weak moments that the real one lacks, so this one's may not be real."]}, "run_times": {"this_property": ["The learned potential PET-OMat, first guess at the structure, which DFT may not use (9 atoms): 7 s on 4 vCPUs (Intel Xeon).", "The learned potential PET-OMat, screening and relaxations of candidate slabs, 3 runs (at most 96 atoms): from 35 s (1 face) to 3.9 min (9 faces) on 16 vCPUs (AMD EPYC), summing to 5.7 min.", "r²SCAN relaxation in a fixed cell, 4 runs (spin-polarised, cell with vacuum): from 1.9 min (27 atoms, 25 k-points, 6 steps) to 3.3 min (27 atoms, 30 k-points, 5 steps) on 16 vCPUs (AMD EPYC), summing to 11 min.", "r²SCAN single point, 10 runs (spin-polarised): from 43 s (9 atoms, 833 k-points) to 4.3 min (27 atoms, 75 k-points, cell with vacuum) on 16 vCPUs (AMD EPYC), summing to 23 min.", "Together these used 10 vCPU-hours.", "These runs were for 4 cuts of its faces together."]}}